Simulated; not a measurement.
{"formula": "Tb5Ge3B", "space_group": "P6_3/mcm", "property": "optical response and colour of a metal", "method": {"name": "r²SCAN", "program": "our DFT code", "known_error": "In our tests on 21 metals, its reflectance near 633 nm missed the measured one by 4 percentage points in the median, but by 19 to 28 in copper, TiN and AuAl₂, and in an earlier test by 38 in VN."}, "notes": ["The spectrum is that of independent particles, without local fields or spin–orbit coupling. The free electrons' damping isn't calculated, but taken as 0.1 eV. The transitions between bands are smeared by 0.1 eV, and their lifetimes, which would smooth peaks and dips, are left out.", "A reflectance is a flat surface's at normal incidence, and the colour is that of its mirror reflection in daylight. They and ε are means over polarisations. The film is free-standing and has that mean ε, and the sunlight is AM1.5G. The sphere is far smaller than the wavelength, and a value for a range is a mean over photon energy.", "The 4f electrons of Tb are held in the core, so every transition from or to them is missing.", "The lowest plasmon is taken as the first energy at which ε₁ rises through zero with an ε₂ under 2, or under 5 if that zero is sharp. The strongest peak of energy loss can lie far higher. Over 8 eV ε₁ often grazes zero, so the plasmon can be many eV wide, and another zero could have counted. Its energy hasn't been tested against measurement.", "The remaining notes are on the crystal's structure and ground state.", "Tb is calculated as trivalent, with its 4f electrons held in the core, so their moment and levels are left out. Its PAW file is pslibrary's, regenerated with an added f projector that was set by agreement with VASP."], "values": {"unscreened_plasma_energy_of_free_electrons_eV": 2.19, "least_unscreened_plasma_energy_over_polarisations_eV": 1.66, "polarisation_of_plasmon_and_onset": "along c", "lowest_plasmon_eV": 14.85, "interband_onset_eV": null, "reflectance_percent": {"450 nm": 41, "550 nm": 44, "633 nm": 45, "650 nm": 45}, "permittivity_at_633_nm": {"ε1": 3.4, "ε2": 15}, "interband_ε2": {"0.5 eV": 33, "0.75 eV": 25, "1 eV": 25, "1.25 eV": 23, "1.5 eV": 19, "2 eV": 15, "3 eV": 12, "5 eV": 10}, "colour_CIELAB": {"L*": 73, "a*": -1, "b*": 3, "C*": 3}, "sunlight_absorbed_by_an_opaque_piece_percent": 50, "daylight_through_a_10_nm_film_percent": 31, "width_of_hyperbolic_range_eV": 0.0, "absorption_of_a_small_sphere_in_water_um2_per_um3": {"400 to 700 nm": 17, "700 to 1350 nm": 6.9}, "mean_interband_ε2_from_800_to_2500_nm": 24}, "structure": {"cell": {"a": 8.612, "c": 6.45}, "sites": [["Tb", "4d", "1/3", "2/3", 0], ["Tb", "6g", 0.2369, 0, 0.25], ["Ge", "6g", 0.5995, 0, 0.25], ["B", "2b", 0, 0, 0]], "relaxed_in": "r²SCAN", "starting_structure": "a calculated one from the Materials Project"}, "ground_state": {"method": "r²SCAN", "program": "our DFT code", "energy_above_hull_meV_per_atom": 157, "magnetic_order_without_4f_moments": "none"}, "notes_on_the_results": {"notes": ["The free electrons' plasma energy is 2.19 eV (1.7 across c and 3.0 along c). The plasmon is given for light polarised along c, where the crystal conducts best. That polarisation's ε₁ first rises through zero at 0.97 eV, but with an ε₂ of 14 that is too damped to count as a plasmon. The lowest zero that is sharp, or has little loss, is the plasmon at 14.85 eV.", "Up to 8 eV, the mean ε₂ of the transitions between bands has a local peak of 11 at 5.1 eV. For light polarised along c, the ε₂ of the transitions between bands is already over 1 at 0.3 eV, the lowest energy that is looked at, so no onset is given. A clear window, in which it stays under 1 just above the plasmon, is looked for only where the plasmon lies under 5 eV.", "At 633 nm, depending on the polarisation, it reflects 42% across c and 51% along c, a contrast of 8 points by the unrounded values.", "The absorption of a small sphere of it in water has no strong, clear peak between 0.5 and 5 eV, but rises to 41 μm² per μm³ by 5 eV. The sphere's plasmon needs ε₁ near −3.5 and a small ε₂.", "From 2.03 eV to 2.66 eV, ε₁ is negative for one polarisation and positive for another, and that is the widest of several such stretches. But to count as hyperbolic it has to be larger in size than ε₂ in both, and no such range is 0.05 eV wide. Within that stretch it comes nearest at 2.52 eV, where ε is 2.3 + 14i across c and −1.5 + 12i along c."]}, "run_times": {"this_property": ["Our DFT code, r²SCAN single point with independent-particle optics (18 atoms, 175 k-points, 268 bands, k·p interpolation between the k-points): 2.5 min on 4 vCPUs (AMD EPYC)."]}}